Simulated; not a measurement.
{"formula": "Li2AlBS4", "space_group": "I-4", "property": "spin–orbit splittings at the band edges", "method": {"name": "r²SCAN with spin–orbit coupling", "program": "dft", "known_error": "In our tests on 11 semiconductors with no atom heavier than tellurium, r²SCAN's split-off energies were typically 5% under the measured ones (in Carrier and Wei, arXiv:cond-mat/0403409), while its gaps are usually too narrow, and its spin splittings have had only one test against measurement (Sakano et al., arXiv:1205.3005)."}, "notes": ["The bands, and so the gap, were made self-consistent with spin–orbit coupling, with no atom moved.", "The remaining notes are on the crystal's structure and ground state.", "The gap in r²SCAN is typically 20 to 30% too narrow, by our tests."], "structure": {"cell": {"a": 5.476, "c": 9.263}, "sites": [["Li", "2a", 0, 0, 0], ["Li", "2c", 0, 0.5, 0.25], ["Al", "2b", 0, 0, 0.5], ["B", "2d", 0, 0.5, 0.75], ["S", "8g", 0.1991, 0.2817, 0.6336]], "relaxed_in": "r²SCAN", "starting_structure": "a calculated one from the Alexandria database"}, "values": {"r²SCAN_gap_without_the_coupling_eV": 3.5, "r²SCAN_gap_with_the_coupling_eV": 3.49, "valence_top_at": "Γ", "conduction_bottom_at": "Γ", "valence_spin_splitting_meV": 0, "valence_spin_splitting_coefficient_α_eV_Å": 0.06, "conduction_spin_splitting_meV": 0, "conduction_spin_splitting_coefficient_α_eV_Å": "under 0.05"}, "ground_state": {"method": "r²SCAN", "program": "dft", "energy_above_hull_meV_per_atom": 28, "magnetic_order": "none"}, "notes_on_the_results": {"notes": ["Without the coupling, neither edge is a threefold level that lies clear of the other bands, so no split-off energy is given.", "Spins at the valence edge: the band's two branches lie within 1 meV of each other. Near Γ they part by 2αk, with a linear coefficient α of 0.06 eV Å across [0 0 1] and next to nothing along it. The spins turn the opposite way to k as k goes round the point, in Dresselhaus's pattern. Their component along any one axis makes up at most 50% of their squared length, with each direction of k weighted by its splitting squared. Rashba's pattern makes up 0% of the spins' squared length, with the same weights.", "Spins at the conduction edge: the band's two branches lie within 1 meV of each other. Near Γ they have no splitting that is linear in k, or one with a coefficient under 0.05 eV Å."]}, "run_times": {"this_property": ["r²SCAN+SOC single point with band energies (8 atoms, 75 k-points, with a search for the band edges over many further k-points): 19 s on 16 vCPUs (Intel Xeon)."]}}